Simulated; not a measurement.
{"formula": "Ta2CrB6", "space_group": "P6/mmm", "property": "optical response and colour of a metal", "method": {"name": "r²SCAN", "program": "dft", "known_error": "In our tests on 21 metals, its reflectance near 633 nm missed the measured one by 4 percentage points in the median, but by 19 to 28 in copper, TiN and AuAl₂, and in an earlier test by 38 in VN."}, "notes": ["The spectrum is that of independent particles, without local fields or spin–orbit coupling. The free electrons' damping isn't calculated, but taken as 0.1 eV. The transitions between bands are smeared by 0.1 eV, and their lifetimes, which would smooth peaks and dips, are left out.", "A reflectance is a flat surface's at normal incidence, and the colour is that of its mirror reflection in daylight. They and ε are means over polarisations. The film is free-standing and has that mean ε, and the sunlight is AM1.5G. The sphere is far smaller than the wavelength, and a value for a range is a mean over photon energy.", "These are the figures of the magnetic order that is given, and can change much with that order. The plasma energy and colour can be far off if the moments are false.", "The lowest plasmon is taken as the first energy at which ε₁ rises through zero with an ε₂ under 2, or under 5 if that zero is sharp.", "The remaining notes are on the crystal's structure and ground state.", "r²SCAN puts the magnetic metals Cr, Fe and Co too low in energy beside many of their compounds, so one that has been made can seem unstable, most of all where that element is among its competing phases.", "r²SCAN can give a metal moments that are too large, or that the real one lacks, and can choose the wrong order."], "structure": {"cell": {"a": 3.066, "c": 9.673}, "sites": [["Ta", "2e", 0, 0, 0.331], ["Cr", "1a", 0, 0, 0], ["B", "2d", "1/3", "2/3", 0.5], ["B", "4h", "1/3", "2/3", 0.1568]], "relaxed_in": "r²SCAN", "starting_structure": "a calculated one, made by putting other elements into a structure from the Materials Project or the Crystallography Open Database and relaxing it with the learned potential PET-OMat"}, "values": {"unscreened_plasma_energy_of_free_electrons_eV": 5.65, "least_unscreened_plasma_energy_over_polarisations_eV": 5.21, "polarisation_of_plasmon_and_onset": "across c", "lowest_plasmon_eV": null, "interband_onset_eV": null, "reflectance_percent": {"450 nm": 54, "550 nm": 58, "633 nm": 62, "650 nm": 63}, "permittivity_at_633_nm": {"ε1": -7.0, "ε2": 21}, "interband_ε2": {"0.5 eV": 63, "0.75 eV": 55, "1 eV": 44, "1.25 eV": 37, "1.5 eV": 33, "2 eV": 21, "3 eV": 12, "5 eV": 8.8}, "plasmonic_quality_−ε1/ε2_at_633_nm": 0.33, "colour_CIELAB": {"L*": 81, "a*": 1, "b*": 4, "C*": 5}, "sunlight_absorbed_by_an_opaque_piece_percent": 35, "daylight_through_a_10_nm_film_percent": 22, "width_of_hyperbolic_range_eV": 0.0, "absorption_of_a_small_sphere_in_water_um2_per_um3": {"400 to 700 nm": 16, "700 to 1350 nm": 4.1}, "mean_interband_ε2_from_800_to_2500_nm": 45}, "ground_state": {"method": "r²SCAN", "program": "dft", "energy_above_hull_meV_per_atom": 35, "magnetic_order": "ferromagnetic"}, "notes_on_the_results": {"notes": ["The free electrons' plasma energy is 5.65 eV (5.9 across c and 5.2 along c). The plasmon is given for light polarised across c, where the crystal conducts best. That polarisation's ε₁ first rises through zero at 3.09 eV, but with an ε₂ of 12 that is too damped to count as a plasmon. That polarisation has no plasmon up to 24 eV.", "For light polarised across c, the ε₂ of the transitions between bands is already over 1 at 0.3 eV, the lowest energy that is looked at, so no onset is given.", "At 633 nm, depending on the polarisation, it reflects 60% across c and 64% along c, a contrast of 4 points.", "The absorption of a small sphere of it in water has no strong, clear peak between 0.5 and 5 eV, but rises to 44 μm² per μm³ by 5 eV. The sphere's plasmon needs ε₁ near −3.5 and a small ε₂.", "From 5.64 eV to 7.08 eV, ε₁ is negative for one polarisation and positive for another, and that is the widest of several such stretches. But to count as hyperbolic it has to be larger in size than ε₂ in both, and no such range is 0.05 eV wide. Within that stretch it comes nearest at 6.40 eV, where ε is 2.1 + 8.5i across c and −1.4 + 8.3i along c."]}, "run_times": {"this_property": ["r²SCAN single point with independent-particle optics (9 atoms, 1,536 k-points, 77 bands, k·p interpolation between the k-points, spin-polarised): 90 s on 4 vCPUs (AMD EPYC)."]}}